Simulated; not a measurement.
{"material": "amorphous Si₄₄H₃₅N₂₁ at 2.354 g/cm³", "family": "covalent amorphous films", "design": {"base": "Si", "second": "N", "second_percent": 21, "third": "H", "third_percent": 35, "fourth": null, "fourth_percent": 0, "packing": 100}, "nominal_atomic_percent": {"H": 35.0, "N": 21.0, "Si": 44.0}, "method": "One cell of this glass, which learned potentials quenched from the melt and DFT then relaxed. One cell's values scatter about the glass's. Springs hindered gas molecules from forming while it was hot, and where there is Si they also hinder any O from bonding to C or H. The density is an input. So fast a quench leaves far more dangling bonds than a real film has, and the composition may really crystallise or unmix. VASP then calculated the cells in r²SCAN+rVV10 at one k-point, without spin. A cell counts as relaxed if no force is over 0.15 eV/Å. A learned potential proposes how the ions follow a strain or a field, and directions in which it slides are pinned. That can leave one cell's modulus a fifth too high. The moduli are Voigt's averages, an upper bound. Neighbours are counted within 0.4 Å of the sum of their covalent radii but not across four-membered rings, and their means are over the atoms other than hydrogen. The mean bond length averages each kind of bond's median, and leaves out bonds to hydrogen. The formation energy is from the elements' crystals and molecules, whose runs had their own cutoff and k-meshes, with no correction. The electrons' responses are plain r²SCAN's. The spectrum is of independent electrons on a finer mesh, with the empty bands raised by HSE06's shift. The index is at 633 nm, from ε∞ in a finite field, with that spectrum's dispersion. A defect's absorption can pull a cell's index below √ε∞.", "check_against_measurements": {"summary": "Against measurements on deposited films, at their measured densities, this method's mean error, and its root-mean-square error in a change, were: Young's modulus 15% high and 31% (9 cases, and 4 with no value); index 31% high and 76% (10 cases, and 7 with no value); dielectric constant κ 4% low and 23% (13 cases, and 1 with no value). Over amorphous materials of all sorts, they were 1% high and 2% for 50 bond lengths, and 1% high and 13% for 53 coordination numbers. The index did no better than predicting no change. No formation energy or thermal conductivity was compared.", "properties": {"Young's modulus": {"bar": "missed, with an error in a change of 31%, against a bar of 22% and 143% for predicting no change", "least_change_taken_as_resolved": "37%"}, "dielectric constant κ": {"bar": "missed, with an error in a change of 23%, against a bar of 15% and 40% for predicting no change", "least_change_taken_as_resolved": "27%"}, "mean bond length": {"bar": "missed, with an error in a change of 2.7% among films, against a bar of 2% and 22% for predicting no change", "least_change_taken_as_resolved": "4%"}, "mean coordination number": {"bar": "missed, with an error in a change of 13% (15% among films), against a bar of 10% and 69% for predicting no change", "least_change_taken_as_resolved": "17%"}}, "failed": {"refractive index": "an error in a change of 76%, against a bar of 3.5% and 18% for predicting no change"}}, "atoms_in_the_cell": {"H": 45, "N": 27, "Si": 57}, "density_g_per_cm3": 2.354, "youngs_modulus_gpa": 118.371, "mean_coordination": 3.702, "mean_bond_length_angstrom": 1.963, "formation_energy_ev_per_atom": -0.3, "pressure_gpa": 5.542, "bulk_modulus_gpa": 83.052, "shear_modulus_gpa": 46.881, "failures": [], "structure_from_the_learned_potential": {"cubic_cell_side_angstrom": 11.261, "positions_angstrom": {"H": [[2.581, 7.105, 4.424], [10.562, 3.753, 8.905], [8.3, 4.218, 3.363], [9.049, 10.432, 5.395], [4.355, 6.644, 2.795], [0.28, 5.485, 4.885], [2.415, 5.039, 11.05], [7.495, 8.912, 6.22], [1.931, 3.053, 9.891], [1.24, 1.838, 0.147], [6.375, 4.927, 9.754], [3.76, 5.663, 9.443], [6.888, 10.935, 5.05], [11.155, 4.808, 2.607], [10.641, 10.023, 3.64], [4.415, 9.75, 8.337], [6.028, 5.117, 2.96], [4.725, 3.441, 6.788], [0.977, 9.915, 9.215], [2.128, 3.092, 5.183], [3.766, 9.812, 1.448], [6.764, 4.033, 4.897], [0.839, 4.212, 6.568], [6.634, 3.925, 6.881], [1.025, 6.422, 1.132], [5.676, 1.267, 6.762], [3.501, 2.501, 0.341], [10.036, 7.275, 1.263], [1.36, 9.887, 2.666], [2.32, 7.872, 2.516], [1.721, 3.531, 1.859], [3.801, 4.585, 1.333], [8.801, 3.806, 10.084], [5.697, 5.76, 0.91], [8.504, 11.088, 8.642], [0.173, 7.792, 3.016], [8.232, 11.108, 3.743], [5.386, 5.698, 7.928], [9.537, 5.538, 4.13], [6.652, 10.476, 7.516], [7.973, 1.997, 10.617], [2.624, 4.749, 4.674], [4.122, 1.817, 5.562], [3.458, 8.804, 4.257], [5.78, 1.523, 4.426]], "N": [[4.841, 5.855, 5.135], [2.557, 8.878, 6.661], [7.683, 6.732, 8.291], [7.895, 7.021, 2.747], [3.481, 7.065, 0.415], [9.489, 11.147, 10.924], [2.527, 6.177, 6.845], [6.959, 9.797, 10.279], [4.685, 10.411, 5.824], [8.812, 5.019, 0.973], [5.423, 7.56, 9.798], [9.583, 8.019, 4.778], [5.405, 7.92, 6.896], [9.92, 5.467, 7.011], [5.836, 8.256, 1.314], [0.231, 7.607, 7.825], [1.377, 8.904, 0.288], [0.005, 4.244, 0.015], [1.05, 5.166, 8.8], [9.409, 8.785, 9.322], [2.627, 7.907, 9.2], [7.902, 7.363, 11.108], [8.09, 1.143, 6.582], [7.529, 6.396, 5.567], [9.934, 6.097, 9.75], [5.982, 8.354, 4.199], [7.613, 4.007, 7.147]], "Si": [[5.951, 7.143, 5.436], [10.916, 6.058, 8.345], [9.701, 4.73, 10.786], [3.174, 1.138, 8.28], [2.201, 0.83, 0.668], [6.225, 2.68, 1.837], [1.323, 9.614, 5.633], [10.727, 4.575, 5.74], [9.961, 10.954, 1.349], [8.318, 3.681, 1.991], [5.554, 4.543, 4.235], [11.047, 8.674, 4.132], [1.952, 7.611, 7.64], [4.832, 6.838, 1.433], [4.727, 9.568, 4.264], [0.272, 3.728, 1.658], [6.484, 8.296, 10.972], [8.946, 8.949, 6.068], [4.255, 9.207, 6.992], [3.092, 1.19, 2.783], [6.801, 1.881, 9.51], [8.19, 5.621, 7.026], [6.617, 0.185, 6.395], [0.973, 1.531, 7.749], [3.56, 11.154, 10.223], [9.62, 1.604, 10.804], [3.573, 0.513, 6.044], [5.928, 11.21, 10.484], [11.245, 10.875, 7.093], [6.382, 0.448, 1.405], [2.065, 9.331, 10.019], [1.906, 0.236, 4.497], [8.68, 6.697, 1.251], [4.86, 2.434, 3.697], [8.009, 10.434, 2.446], [9.575, 0.7, 5.877], [6.866, 8.414, 2.713], [8.699, 7.251, 9.607], [3.128, 6.013, 5.229], [0.926, 10.247, 1.297], [10.282, 2.54, 4.587], [8.587, 10.202, 9.811], [1.379, 4.361, 10.284], [5.472, 3.758, 9.792], [4.528, 10.738, 2.33], [1.988, 7.529, 1.134], [10.363, 8.944, 7.881], [3.809, 7.006, 10.018], [10.286, 2.338, 8.666], [10.018, 2.042, 2.015], [1.071, 2.086, 5.474], [5.974, 6.999, 8.262], [8.641, 6.692, 4.266], [8.159, 2.445, 7.687], [4.534, 3.541, 0.58], [2.105, 4.674, 7.543], [3.969, 3.314, 8.069]]}}, "structure_relaxed_by_dft": {"cubic_cell_side_angstrom": 11.261, "positions_angstrom": {"H": [[2.566, 7.127, 4.448], [10.534, 3.75, 8.669], [8.398, 4.211, 3.382], [8.971, 10.394, 5.562], [4.352, 6.653, 2.81], [0.314, 5.662, 4.939], [2.459, 4.925, 11.04], [7.528, 8.785, 6.417], [1.877, 2.993, 9.821], [1.278, 1.812, 0.085], [6.46, 4.921, 9.791], [3.782, 5.629, 9.437], [6.881, 10.962, 4.988], [11.11, 4.822, 2.609], [10.659, 10.058, 3.672], [4.421, 9.766, 8.311], [6.042, 5.095, 2.977], [4.744, 3.466, 6.801], [1.006, 9.928, 9.205], [2.281, 3.049, 5.379], [3.811, 9.835, 1.375], [6.744, 3.957, 4.905], [0.782, 4.188, 6.581], [6.515, 4.093, 6.843], [0.968, 6.357, 0.95], [5.641, 1.244, 6.557], [3.608, 2.449, 0.358], [10.06, 7.238, 1.257], [1.405, 9.824, 2.646], [2.212, 7.714, 2.511], [1.706, 3.54, 1.887], [3.778, 4.524, 1.474], [8.836, 3.7, 10.076], [5.679, 5.74, 0.935], [8.5, 11.092, 8.623], [0.13, 7.772, 3.045], [8.326, 11.074, 3.808], [5.384, 5.694, 7.98], [9.558, 5.552, 4.141], [6.697, 10.534, 7.417], [7.961, 1.935, 10.597], [2.588, 4.761, 4.597], [4.118, 1.865, 5.617], [3.405, 8.763, 4.144], [5.676, 1.446, 4.358]], "N": [[4.829, 5.839, 5.123], [2.541, 8.84, 6.654], [7.678, 6.768, 8.289], [7.911, 7.031, 2.739], [3.479, 7.037, 0.422], [9.521, 11.119, 10.904], [2.513, 6.121, 6.838], [6.981, 9.798, 10.269], [4.638, 10.36, 5.759], [8.786, 4.995, 0.946], [5.421, 7.565, 9.81], [9.555, 8.053, 4.796], [5.385, 7.903, 6.888], [9.899, 5.494, 6.987], [5.847, 8.262, 1.314], [0.236, 7.59, 7.847], [1.394, 8.867, 0.282], [0.008, 4.229, 0.008], [1.043, 5.158, 8.81], [9.43, 8.765, 9.314], [2.633, 7.873, 9.194], [7.91, 7.364, 11.111], [8.067, 1.33, 6.54], [7.513, 6.395, 5.545], [9.901, 6.048, 9.733], [5.963, 8.349, 4.181], [7.478, 4.116, 7.177]], "Si": [[5.937, 7.135, 5.42], [10.9, 6.037, 8.341], [9.694, 4.678, 10.774], [3.295, 1.121, 8.3], [2.203, 0.804, 0.659], [6.252, 2.692, 1.833], [1.335, 9.612, 5.618], [10.751, 4.668, 5.687], [9.975, 10.914, 1.32], [8.35, 3.667, 2.012], [5.547, 4.516, 4.246], [11.022, 8.687, 4.145], [1.952, 7.56, 7.635], [4.833, 6.845, 1.444], [4.671, 9.531, 4.217], [0.253, 3.736, 1.67], [6.491, 8.301, 10.969], [8.935, 9.014, 6.097], [4.242, 9.199, 6.972], [3.045, 1.177, 2.789], [6.631, 1.888, 9.48], [8.175, 5.664, 7.018], [6.726, 0.273, 6.321], [1.049, 1.492, 7.884], [3.59, 11.111, 10.234], [9.549, 1.597, 10.74], [3.63, 0.523, 6.04], [5.942, 11.197, 10.523], [11.25, 10.901, 7.07], [6.412, 0.454, 1.442], [2.079, 9.305, 10.014], [1.882, 0.283, 4.557], [8.69, 6.679, 1.241], [4.824, 2.44, 3.652], [8.048, 10.453, 2.496], [9.773, 1.334, 6.337], [6.884, 8.434, 2.714], [8.702, 7.242, 9.607], [3.107, 5.999, 5.212], [0.935, 10.206, 1.295], [10.401, 2.662, 4.55], [8.613, 10.19, 9.79], [1.377, 4.31, 10.27], [5.461, 3.828, 9.827], [4.522, 10.753, 2.312], [1.946, 7.448, 1.09], [10.392, 8.942, 7.881], [3.813, 6.973, 10.022], [10.196, 2.331, 8.558], [10.024, 2.015, 1.934], [1.121, 2.135, 5.594], [5.971, 7.014, 8.268], [8.65, 6.713, 4.276], [7.955, 2.562, 7.749], [4.54, 3.576, 0.617], [2.081, 4.61, 7.549], [4.011, 3.313, 8.097]]}}, "run_times": ["melt and quenches on learned NEPs in LAMMPS, and an anneal on PET-MAD-S 1.6, 6 runs (129 to 132 atoms): 6,077 to 7,812 s each on 4 vCPUs (AMD EPYC).", "r²SCAN+rVV10 relaxation in VASP, 6 runs (129 to 132 atoms): 431 to 1,365 s each on 16 vCPUs (AMD EPYC, Intel Xeon).", "r²SCAN response to a field in VASP, 4 runs (132 atoms): 709 to 1,767 s each on 16 vCPUs (AMD EPYC, Intel Xeon).", "r²SCAN+rVV10 force constants in VASP, 4 runs (132 atoms): 614 to 1,068 s each on 16 vCPUs (AMD EPYC).", "r²SCAN+rVV10 elastic constants in VASP, 6 runs (129 to 132 atoms): 714 to 1,397 s each on 16 vCPUs (AMD EPYC, Intel Xeon).", "HSE06 levels in VASP, 4 runs (132 atoms): 115 to 150 s each on 16 vCPUs (AMD EPYC).", "r²SCAN optical spectrum in VASP, 4 runs (132 atoms): 417 to 486 s each on 16 vCPUs (AMD EPYC)."]}